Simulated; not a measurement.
{"series": "Core levels after adsorption of ammonia and the methylamines on bare NiAl(110)", "what_changes": "the number of methyl groups", "about": "These values are gathered from the members' own records, and the series may have further members that aren't given here. A pair of members is compared in the methods that have both. The methods disagree on it if two put it in opposite orders, each by more than any stated margin, and it's otherwise too close to tell if one is within that margin. Signs are counted likewise. A percentage is null where the mean size is within the margin. Agreement between methods doesn't show that they're right.", "quantities": [{"quantity": "N 1s binding energy from the Fermi level, in eV", "methods_and_checks": ["Plane-wave PAW DFT in VASP 6.6.1, as the difference of total energies with and without a core hole, corrected on a surface for the hole's periodic images. Each functional takes the same structure, which r²SCAN+rVV10 in our DFT code relaxed, mostly from a learned potential's proposal. Each element's binding energies are tied to one measured line, so the functionals' agreement on their size shows little, and it's their changes between members that test them. The runs have a frozen core, and on our test molecules r²SCAN's 2p shifts of Al, Si, P and S were on average 6 to 7% larger than all-electron PySCF's, by up to 0.6 eV, and some metals' were off by as large a share or more. A small shift whose initial- and final-state parts nearly cancel can be off by a larger one. A member with unlike atoms of an element gives the sort that its note names. Unless the quantity names an element, that atom can be of another element from one member to the next, as the one that binds comes first. Outside metals each face has its own zero, its vacuum level, so a change of binding energy between faces includes that of their potentials, and spectra wouldn't show it as it stands. Members can differ in their site and coverage, and their own records have the known errors."], "members": [{"member": "NH3", "note": "1s of N in NH3, bonded to 3 H, and to Al of the surface; its sort is unchecked against measurements", "r²SCAN": 400.62, "RPBE": 400.55, "PBEsol": 400.52}, {"member": "MeNH2", "note": "1s of N in MeNH2, bonded to 2 H and C, and to Al of the surface; its sort is unchecked against measurements", "r²SCAN": 400.34, "RPBE": 400.32, "PBEsol": 400.32}, {"member": "HNMe2", "note": "1s of N in HNMe2, bonded to H and 2 C, and to Al of the surface; its sort is unchecked against measurements", "r²SCAN": 400.33, "RPBE": 400.33, "PBEsol": 400.37}, {"member": "NMe3", "note": "1s of N in NMe3, bonded to 3 C, and to Al of the surface; its own record has a doubt; its sort is unchecked against measurements. With a hole in every cell the work function is under 2 eV, so the species probably draws too many electrons.", "r²SCAN": 400.45, "RPBE": 400.48, "PBEsol": 400.56}], "agreement": {"margin": 0.1, "all methods": {"on_each_member's_sign": {"agree": 4, "disagree": 0}, "on_each_pair's_order": {"agree": 4, "disagree": 0, "too_close_to_tell": 2}}, "RPBE against r²SCAN": {"on_each_member's_sign": {"agree": 4, "disagree": 0}, "on_each_pair's_order": {"agree": 4, "disagree": 0, "too_close_to_tell": 2}, "mean_difference": -0.015, "mean_absolute_difference_as_percent_of_the_mean_size": 0.0, "mean_absolute_difference_in_changes_between_members_as_percent_of_their_mean_size": 32.7}, "PBEsol against r²SCAN": {"on_each_member's_sign": {"agree": 4, "disagree": 0}, "on_each_pair's_order": {"agree": 4, "disagree": 0, "too_close_to_tell": 2}, "mean_difference": 0.0075, "mean_absolute_difference_as_percent_of_the_mean_size": 0.0, "mean_absolute_difference_in_changes_between_members_as_percent_of_their_mean_size": 70.4}}}, {"quantity": "shift of the named atom's line from the free molecule's, in eV", "methods_and_checks": ["Plane-wave PAW DFT in VASP 6.6.1, as the difference of total energies with and without a core hole, corrected on a surface for the hole's periodic images. Each functional takes the same structure, which r²SCAN+rVV10 in our DFT code relaxed, mostly from a learned potential's proposal. Each element's binding energies are tied to one measured line, so the functionals' agreement on their size shows little, and it's their changes between members that test them. The runs have a frozen core, and on our test molecules r²SCAN's 2p shifts of Al, Si, P and S were on average 6 to 7% larger than all-electron PySCF's, by up to 0.6 eV, and some metals' were off by as large a share or more. A small shift whose initial- and final-state parts nearly cancel can be off by a larger one. A member with unlike atoms of an element gives the sort that its note names. Unless the quantity names an element, that atom can be of another element from one member to the next, as the one that binds comes first. Outside metals each face has its own zero, its vacuum level, so a change of binding energy between faces includes that of their potentials, and spectra wouldn't show it as it stands. Members can differ in their site and coverage, and their own records have the known errors."], "members": [{"member": "NH3", "note": "1s of N in NH3, bonded to 3 H, and to Al of the surface; counted from free NH3's N bonded to 3 H; its sort is unchecked against measurements", "r²SCAN": -0.07, "RPBE": -0.35, "PBEsol": -0.19}, {"member": "MeNH2", "note": "1s of N in MeNH2, bonded to 2 H and C, and to Al of the surface; counted from free MeNH2's N bonded to 2 H and C; its sort is unchecked against measurements", "r²SCAN": 0.07, "RPBE": -0.14, "PBEsol": -0.01}, {"member": "HNMe2", "note": "1s of N in HNMe2, bonded to H and 2 C, and to Al of the surface; counted from free HNMe2's N bonded to H and 2 C; its sort is unchecked against measurements", "r²SCAN": 0.29, "RPBE": 0.11, "PBEsol": 0.22}, {"member": "NMe3", "note": "1s of N in NMe3, bonded to 3 C, and to Al of the surface; counted from free NMe3's N bonded to 3 C; its own record has a doubt; its sort is unchecked against measurements. With a hole in every cell the work function is under 2 eV, so the species probably draws too many electrons.", "r²SCAN": 0.53, "RPBE": 0.36, "PBEsol": 0.46}], "agreement": {"margin": 0.1, "all methods": {"on_each_member's_sign": {"agree": 2, "disagree": 0, "too_close_to_tell": 2}, "on_each_pair's_order": {"agree": 6, "disagree": 0}}, "RPBE against r²SCAN": {"on_each_member's_sign": {"agree": 2, "disagree": 0, "too_close_to_tell": 2}, "on_each_pair's_order": {"agree": 6, "disagree": 0}, "mean_difference": -0.21, "mean_absolute_difference_as_percent_of_the_mean_size": 87.5, "mean_absolute_difference_in_changes_between_members_as_percent_of_their_mean_size": 17.8}, "PBEsol against r²SCAN": {"on_each_member's_sign": {"agree": 2, "disagree": 0, "too_close_to_tell": 2}, "on_each_pair's_order": {"agree": 6, "disagree": 0}, "mean_difference": -0.085, "mean_absolute_difference_as_percent_of_the_mean_size": 35.4, "mean_absolute_difference_in_changes_between_members_as_percent_of_their_mean_size": 7.9}}}, {"quantity": "shift from the substrate's own line, of a surface atom that the species has changed, in eV", "methods_and_checks": ["Plane-wave PAW DFT in VASP 6.6.1, as the difference of total energies with and without a core hole, corrected on a surface for the hole's periodic images. Each functional takes the same structure, which r²SCAN+rVV10 in our DFT code relaxed, mostly from a learned potential's proposal. Each element's binding energies are tied to one measured line, so the functionals' agreement on their size shows little, and it's their changes between members that test them. The runs have a frozen core, and on our test molecules r²SCAN's 2p shifts of Al, Si, P and S were on average 6 to 7% larger than all-electron PySCF's, by up to 0.6 eV, and some metals' were off by as large a share or more. A small shift whose initial- and final-state parts nearly cancel can be off by a larger one. A member with unlike atoms of an element gives the sort that its note names. Unless the quantity names an element, that atom can be of another element from one member to the next, as the one that binds comes first. Outside metals each face has its own zero, its vacuum level, so a change of binding energy between faces includes that of their potentials, and spectra wouldn't show it as it stands. Members can differ in their site and coverage, and their own records have the known errors."], "members": [{"member": "NH3", "note": "2p3/2 of surface Al bonded to 6 Ni and 2 Al, and to N of the species; its sort is unchecked against measurements", "r²SCAN": 0.37, "RPBE": 0.36, "PBEsol": 0.37}, {"member": "MeNH2", "note": "2p3/2 of surface Al bonded to 6 Ni and 2 Al, and to N of the species; its sort is unchecked against measurements", "r²SCAN": 0.31, "RPBE": 0.31, "PBEsol": 0.31}, {"member": "HNMe2", "note": "2p3/2 of surface Al bonded to 6 Ni and 2 Al, and to N of the species; its sort is unchecked against measurements", "r²SCAN": 0.3, "RPBE": 0.3, "PBEsol": 0.3}, {"member": "NMe3", "note": "2p3/2 of surface Al bonded to 6 Ni and 2 Al, and to N of the species; its sort is unchecked against measurements", "r²SCAN": 0.29, "RPBE": 0.3, "PBEsol": 0.3}], "agreement": {"margin": 0.1, "all methods": {"on_each_member's_sign": {"agree": 4, "disagree": 0}, "on_each_pair's_order": {"agree": 0, "disagree": 0, "too_close_to_tell": 6}}, "RPBE against r²SCAN": {"on_each_member's_sign": {"agree": 4, "disagree": 0}, "on_each_pair's_order": {"agree": 0, "disagree": 0, "too_close_to_tell": 6}, "mean_difference": 0.0, "mean_absolute_difference_as_percent_of_the_mean_size": 1.6, "mean_absolute_difference_in_changes_between_members_as_percent_of_their_mean_size": null}, "PBEsol against r²SCAN": {"on_each_member's_sign": {"agree": 4, "disagree": 0}, "on_each_pair's_order": {"agree": 0, "disagree": 0, "too_close_to_tell": 6}, "mean_difference": 0.0025, "mean_absolute_difference_as_percent_of_the_mean_size": 0.8, "mean_absolute_difference_in_changes_between_members_as_percent_of_their_mean_size": null}}}, {"quantity": "C 1s binding energy from the Fermi level, in eV", "methods_and_checks": ["Plane-wave PAW DFT in VASP 6.6.1, as the difference of total energies with and without a core hole, corrected on a surface for the hole's periodic images. Each functional takes the same structure, which r²SCAN+rVV10 in our DFT code relaxed, mostly from a learned potential's proposal. Each element's binding energies are tied to one measured line, so the functionals' agreement on their size shows little, and it's their changes between members that test them. The runs have a frozen core, and on our test molecules r²SCAN's 2p shifts of Al, Si, P and S were on average 6 to 7% larger than all-electron PySCF's, by up to 0.6 eV, and some metals' were off by as large a share or more. A small shift whose initial- and final-state parts nearly cancel can be off by a larger one. A member with unlike atoms of an element gives the sort that its note names. Unless the quantity names an element, that atom can be of another element from one member to the next, as the one that binds comes first. Outside metals each face has its own zero, its vacuum level, so a change of binding energy between faces includes that of their potentials, and spectra wouldn't show it as it stands. Members can differ in their site and coverage, and their own records have the known errors."], "members": [{"member": "MeNH2", "note": "1s of C in MeNH2, bonded to 3 H and N; its sort is unchecked against measurements", "r²SCAN": 286.28, "RPBE": 286.24, "PBEsol": 286.18}, {"member": "HNMe2", "note": "1s of C in HNMe2, bonded to 3 H and N; its own record has a doubt; its sort is unchecked against measurements. With a hole in every cell the work function is under 2 eV, so the species probably draws too many electrons.", "r²SCAN": 286.08, "RPBE": 286.07, "PBEsol": 286.0}, {"member": "NMe3", "note": "1s of C in NMe3, bonded to 3 H and N; its own record has a doubt; its sort is unchecked against measurements. With a hole in every cell the work function is under 2 eV, so the species probably draws too many electrons.", "r²SCAN": 286.01, "RPBE": 286.0, "PBEsol": 285.94}], "agreement": {"margin": 0.1, "all methods": {"on_each_member's_sign": {"agree": 3, "disagree": 0}, "on_each_pair's_order": {"agree": 2, "disagree": 0, "too_close_to_tell": 1}}, "RPBE against r²SCAN": {"on_each_member's_sign": {"agree": 3, "disagree": 0}, "on_each_pair's_order": {"agree": 2, "disagree": 0, "too_close_to_tell": 1}, "mean_difference": -0.02, "mean_absolute_difference_as_percent_of_the_mean_size": 0.0, "mean_absolute_difference_in_changes_between_members_as_percent_of_their_mean_size": 11.1}, "PBEsol against r²SCAN": {"on_each_member's_sign": {"agree": 3, "disagree": 0}, "on_each_pair's_order": {"agree": 2, "disagree": 0, "too_close_to_tell": 1}, "mean_difference": -0.0833, "mean_absolute_difference_as_percent_of_the_mean_size": 0.0, "mean_absolute_difference_in_changes_between_members_as_percent_of_their_mean_size": 11.1}}}]}